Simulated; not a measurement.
{"step": "H2* → 2 H*", "covered_by": "PhEt*, 4 in the cell, or 2.3 a nm²", "abbreviations": {"PhEt": "ethylbenzene, C8H10"}, "face": "Mo(110)", "about": "Part of a network of reactions for the thermal atomic layer deposition of Mo on itself. The slab was cut from the crystal at rev-vdW-DF2's lattice (a = 3.149 Å), and is 6.7 Å thick, with its lowest 50% of atoms held. In rev-vdW-DF2's tests of this slab with Cl, CO and an adatom, a finer k-mesh than the energies' moved an energy of adsorption by up to 0.03 eV (1.5%), a wider cell (where the site was the same) by 0.02 eV (0.8%), and more held layers by 0.02 eV (0.9%), where the percentages are of those energies' mean size. ", "method": "Plane-wave PAW DFT in our DFT code. rev-vdW-DF2 made the structures and vibrations, from starts that learned potentials proposed, and r²SCAN+rVV10, optB88-vdW and RPBE are single points on those structures. optB88-vdW is close kin to rev-vdW-DF2, so their agreement shows little. RPBE has no dispersion, so it binds large fragments too weakly, to the slab and to each other. A star marks what is adsorbed. Energies are electronic, with no zero-point energy unless they say so. PET-MAD ran with D3 dispersion. The slab is Mo100, with its lowest 50 atoms held, in a cell of 1.75 nm² by 25 Å, with a dipole correction. Its k-mesh is 2×2 shifted for structures and 3×3 for energies, which are extrapolated from a Gaussian smearing of 0.2 eV. Each energy had a search for lower electronic states. rev-vdW-DF2's also tested for a magnet, and the other methods have spin only where it found one. In a bond or a structure the slab's atoms are marked (s) and the layer's (l), and z is from the slab's highest atom under the layer alone. Atoms count as bonded within 1.22 times the sum of their covalent radii plus 0.1 Å, and hollows of different stacking aren't told apart. Wavenumbers are with the slab held still, so by the reduced mass the stretch of a bond to one of its atoms is too low, by up to about half where that atom is much the lighter. The layer is held still too, so the stretch of a heavy atom's bond to one of its light atoms can be several times too low. The layer's copies are spectators, and whatever the equation names is added to them. Every structure has that same count, which stay whole on the slab but are arranged anew, and its energy is taken against the layer alone, as its own search arranged it, which needn't be the lowest way. What is added can squeeze the spectators into the rest of a small cell, which can cost more than on a wide face at this coverage. Only a metal atom that is added, bare or in a complex, may bond to spectators, and not if one of its ligands is their like. Any other bond to one counts as another species, and so as another step. Whether such a layer would form, or last at a process's temperature, isn't tested here. Each reactant and product is at its lowest found, in a cell of its own with the whole layer. But H2* was sought by landing the free molecule, so a lower form may lie behind a barrier. A path may pass through such a form, and the values still count from the given one.", "the_layer_alone_in_rev-vdW-DF2": {"copies_by_their_bonds": {"C to 1 Mo (×4); C to 2 Mo; C to 3 Mo; H to 1 Mo": 1, "C to 1 Mo (×3); C to 2 Mo (×2); C to 3 Mo": 1, "C to 1 Mo (×3); C to 2 Mo (×3)": 1, "C to 1 Mo (×2); C to 2 Mo (×4)": 1}}, "search": "The learned potential PET-MAD began 18 scans and 40 guesses with the bonds half made, tried tops in 112 further arrangements of the spectators, and refined the lowest. DFT tried 1 of its lowest paths, and a lower one may exist. Moves between sites, of the spectators too, are taken to be faster than the step.", "known_errors": ["Against 15 barriers of small molecules on Ru, Rh, Ir and NiAl, derived from measurements (three are those of functionals that match molecular beams, one of them RPBE), the mean absolute error was 0.41 eV (46% of the mean size) in rev-vdW-DF2, 0.50 (55%) in r²SCAN+rVV10, 0.35 (39%) in optB88-vdW and 0.16 (18%) in RPBE. On average rev-vdW-DF2 put the 7 from the gas 0.56 eV (77%) too low, the 5 splittings on the surface 0.29 eV (31%) too low and the 3 recombinations 0.28 eV (22%) too high. In rev-vdW-DF2, 29 differences between them of over 0.2 eV (0.87 on average) were 58% off, and 86% had the right sign. So rev-vdW-DF2 missed our pass mark (0.2 eV and 25%, with differences under 50% off and 85% right in sign). RPBE met it. Trends between faces are barely tested. No measured case had a halogen, a precursor or a large ligand, or was on Mo or a silicide.", "That check is of clean faces. Among spectators only two values were checked, water's binding among O on Ru and CO's barrier to burning among O on Rh (with 0.44 of a layer, against the measured 0.5), and the mean absolute error was 0.18 eV (20% of the mean size) in rev-vdW-DF2, 0.33 (37%) in r²SCAN+rVV10, 0.18 (21%) in optB88-vdW and 0.27 (30%) in RPBE. These are too few for a pass.", "A lower arrangement may exist. A fragment that is no step's reactant has seldom had such a start.", "Of 161 random states and tops on covered faces, a search twice as long from another seed found one lower by over 0.1 eV for 29 (18%), by 1.12 eV at most, and only a higher one for 25. It found one for 1 of the 2 that had none.", "In 14 random cases with no spin in the narrower cells, VASP's r²SCAN+rVV10 gave the saddles' heights over their two ends within 0.008 eV of this program's on average (1.0% of their mean size), and 0.04 eV at worst."], "outcome": "The top is a saddle that was converged on DFT's forces, with a negative curvature along its mode. DFT relaxations from its two sides gave the structures before and after it. Those could stop at 0.05 eV/Å, so either may be a shelf and no true minimum.", "top_above_the_reactants_eV": {"covered": {"rev-vdW-DF2": 0.08, "r²SCAN+rVV10": 0.11, "optB88-vdW": 0.1, "RPBE": 0.02, "range": "0.09 eV, of values near zero (0.03 eV without RPBE)"}, "clean": {"rev-vdW-DF2": 0.07, "r²SCAN+rVV10": 0.05, "optB88-vdW": 0.09, "RPBE": 0.07}}, "top_above_the_free_molecule_eV": {"covered": {"rev-vdW-DF2": -0.33, "r²SCAN+rVV10": -0.42, "optB88-vdW": -0.29, "RPBE": -0.18, "range": "0.24 eV, 79% of their mean size (0.13 eV without RPBE)", "signs": "agree"}, "clean": {"rev-vdW-DF2": -0.33, "r²SCAN+rVV10": -0.45, "optB88-vdW": -0.27, "RPBE": -0.14}}, "top_above_the_products_eV": {"covered": {"rev-vdW-DF2": 1.03, "r²SCAN+rVV10": 1.15, "optB88-vdW": 0.99, "RPBE": 0.82, "range": "0.33 eV, 33% of their mean size (0.16 eV without RPBE)"}, "clean": {"rev-vdW-DF2": 1.08, "r²SCAN+rVV10": 1.18, "optB88-vdW": 1.08, "RPBE": 1.02}}, "reaction_energy_eV": {"covered": {"rev-vdW-DF2": -0.94, "r²SCAN+rVV10": -1.04, "optB88-vdW": -0.89, "RPBE": -0.8, "range": "0.24 eV, 26% of their mean size (0.15 eV without RPBE)", "signs": "agree"}, "clean": {"rev-vdW-DF2": -1.01, "r²SCAN+rVV10": -1.13, "optB88-vdW": -0.99, "RPBE": -0.95}}, "rise_of_the_top_from_the_clean_face_eV": {"rev-vdW-DF2": 0.0, "r²SCAN+rVV10": 0.03, "optB88-vdW": -0.02, "RPBE": -0.05, "range": "0.08 eV, of values near zero (0.05 eV without RPBE)", "signs": "too near zero to tell"}, "rates": {"about": "By transition-state theory, at kT/h over the highest in free energy of the top and the two sides, with no tunnelling, diffusion or count of equivalent paths. Where two fragments meet, a constant is per site, and is to be multiplied by both coverages. The adsorbate's atoms vibrate harmonically on a rigid slab, with imaginary modes and those under 50 cm⁻¹ raised to that, which understates the entropy of what is loosely bound. They leave out the layer's own vibrations and the entropy of its arrangements.", "°C": [200, 300, 400], "forward": {"rev-vdW-DF2_zero_point_change_to_the_top_eV": -0.07, "rev-vdW-DF2_prefactor_over_the_top_at_300_°C_per_s": "7.0e+12", "log10_rate_constant_per_s": {"rev-vdW-DF2": [12.6, 12.7, 12.7], "r²SCAN+rVV10": [12.4, 12.5, 12.6], "optB88-vdW": [12.5, 12.6, 12.7], "RPBE": [13.0, 13.1, 13.1], "range": [0.6, 0.6, 0.5], "range_without_RPBE": [0.2, 0.2, 0.1]}}, "backward": {"rev-vdW-DF2_zero_point_change_to_the_top_eV": -0.06, "rev-vdW-DF2_prefactor_over_the_top_at_300_°C_per_s": "2.6e+13", "log10_rate_constant_per_s": {"rev-vdW-DF2": [3.0, 4.9, 6.3], "r²SCAN+rVV10": [1.7, 3.8, 5.3], "optB88-vdW": [3.4, 5.2, 6.5], "RPBE": [4.9, 6.5, 7.7], "range": [3.2, 2.7, 2.4], "range_without_RPBE": [1.7, 1.4, 1.2]}}, "from_the_gas": {"about": "Of an ideal gas that is trapped at every collision, and then either leaves or takes this step, on 15 sites a nm². It assumes a free way to where the path begins, which may be a ready hole in the layer, so the real chance may be orders of magnitude lower.", "collisions_per_site_and_s_at_10_Pa": [57000.0, 52000.0, 48000.0], "log10_chance_per_collision_if_the_way_in_is_free": {"rev-vdW-DF2": [0.0, 0.0, 0.0], "r²SCAN+rVV10": [0.0, 0.0, 0.0], "optB88-vdW": [0.0, 0.0, -0.1], "RPBE": [-0.2, -0.3, -0.4], "range": [0.2, 0.3, 0.4], "range_without_RPBE": [0.0, 0.0, 0.1]}}}, "in_rev-vdW-DF2": {"apart": {"H2*": "H to 1 Mo (×2)", "H*": "H to 3 Mo"}, "along_the_path": {"before": {"eV_against_the_top_on_the_structures_mesh": -0.02, "parting_H1–H2_Å": 0.9, "bonded": "H to 1 Mo (×2)"}, "top": {"eV_against_the_top_on_the_structures_mesh": 0.0, "parting_H1–H2_Å": 1.06, "bonded": "H to 1 Mo (×2)"}, "after": {"eV_against_the_top_on_the_structures_mesh": -0.96, "parting_H1–H2_Å": 3.08, "bonded": "H to 3 Mo (×2)"}}, "at_the_top": {"bonds_to_the_slab_Å": {"H1–Mo(s)": [1.81], "H2–Mo(s)": [1.82]}, "bader_charge_e": -0.34, "bader_charges_e": {"H1": -0.18, "H2": -0.17}, "work_function_eV": {"the_layer_alone": 3.38, "with_it": 3.46}, "wavenumbers_cm-1": "713i 295 373 507 1629 1708", "to_the_nearest_spectators_Å": ["H1–H(l) 2.33", "H2–H(l) 2.41", "H1–H(l) 2.50"], "structure_Å": "H1 0.00 0.00 1.68; H2 -0.70 0.76 1.47; Mo(s) -0.31 -0.07 -0.10; H(l) -0.56 -1.77 3.09; H(l) -2.15 2.06 2.89; H(l) 1.65 1.64 2.59"}}, "notes": ["Some of the clean face's values are from a cell of another width."], "doubts": ["The barrier to getting through the layer from the gas has no estimate here, and may be what limits this step.", "Some of these results are doubtful; see the notes after them."], "notes_on_the_results": {"doubts": ["On PET-MAD 8 of 56 starts of H2* broke up, so it may split where it reaches the slab, as most of those starts put it in a ready hole in the layer. Its state is only the lowest that stayed whole.", "On PET-MAD 17 of 40 starts of H2* on the clean face broke up, so it may split as it lands. Its state is only the lowest that stayed whole."]}, "run_times": ["a search for a fragment's layers with the learned potential PET-MAD (226 atoms): 3,383 s on 16 vCPUs (AMD EPYC).", "anneals by molecular dynamics, and relaxations with a learned potential, and not DFT (172 atoms): 157 s on one shared H100.", "relaxations with a learned potential, and not DFT (172 atoms): 3 s on one shared H100.", "rev-vdW-DF2 relaxation of a slab in our DFT code, 5 runs (172 atoms): 369 to 774 s each on 16 vCPUs (AMD EPYC).", "a run of our DFT code that needed more memory, 3 runs (172 to 174 atoms): 182 to 352 s each on 16 vCPUs (AMD EPYC).", "rev-vdW-DF2 single point on a slab in our DFT code, with a search for lower electronic states, 3 runs (172 to 174 atoms): 297 to 655 s each on 32 vCPUs (AMD EPYC, Intel Xeon).", "a search for a fragment's poses with the learned potential PET-MAD (102 atoms): 205 s on 16 vCPUs (AMD EPYC).", "a search for a step's saddles with the learned potential PET-MAD, 2 runs (102 to 174 atoms): 354 to 3,092 s each on 16 vCPUs (AMD EPYC).", "a search for a fragment's poses among spectators with the learned potential PET-MAD (174 atoms): 1,551 s on 16 vCPUs (Intel Xeon).", "rev-vdW-DF2 search for a saddle and its ends in our DFT code, with the learned potential PET-MAD choosing the steps (174 atoms): 1,502 s on 16 vCPUs (AMD EPYC).", "r²SCAN+rVV10 single point on a slab in our DFT code, with a search for lower electronic states, 2 runs (172 to 174 atoms): 327 to 457 s each on 16 vCPUs (AMD EPYC, Intel Xeon).", "optB88-vdW single point on a slab in our DFT code, with a search for lower electronic states, 2 runs (172 to 174 atoms): 145 to 169 s each on 16 vCPUs (AMD EPYC).", "RPBE single point on a slab in our DFT code, with a search for lower electronic states, 2 runs (172 to 174 atoms): 88 to 234 s each on 16 vCPUs (AMD EPYC, Intel Xeon).", "rev-vdW-DF2 single point on a slab in our DFT code, with a search for lower electronic states (172 atoms): 89 s on 16 vCPUs (Intel Xeon).", "rev-vdW-DF2 force constants of an adsorbate by finite differences in our DFT code (174 atoms): 557 s on 16 vCPUs (AMD EPYC)."]}